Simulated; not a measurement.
{"formula": "Pr5Ga3", "space_group": "P4/ncc", "property": "magnetic moments under pressure", "method": {"name": "r²SCAN, from cells of slightly less and more volume with the shape and atoms relaxed, at 0 K", "program": "our DFT code", "known_error": "In our tests of r²SCAN on three strongly magnetic metals, the net moment's fall with pressure was within 12% of the measured one in two of them, but three times too small in YFe₂, and in 29 crystals whose d ln m/d ln V was 1 or more, another meta-GGA found no magnetic order in half, and typically differed by a factor of two in the rest; none of those tests used our PAW files with 4f in the core."}, "notes": ["The remaining notes are on the crystal's structure and ground state.", "Pr is calculated as trivalent, with its 4f electrons held in the core, so their moment and levels are left out. Its PAW file is pslibrary's, regenerated with an added f projector that was set by agreement with VASP."], "caution": "The crystal's structure or ground state is in some doubt; see the notes after the results.", "values": {"log_moment_slope_with_log_volume": 0.63, "hydrostatic_bulk_modulus_GPa": 47.2}, "structure": {"origin_choice": 2, "cell": {"a": 7.963, "c": 14.64}, "sites": [["Pr", "4c", 0.25, 0.25, 0.2164], ["Pr", "16g", 0.0636, 0.5912, 0.1038], ["Ga", "4c", 0.25, 0.25, 0.0041], ["Ga", "8f", 0.1325, 0.8675, 0.25]], "relaxed_in": "r²SCAN", "starting_structure": "a measured one from the Crystallography Open Database"}, "ground_state": {"method": "r²SCAN", "program": "our DFT code", "energy_above_hull_meV_per_atom": 0, "magnetic_order_without_4f_moments": "ferromagnetic", "kind_of_order_is_decided_in_this_method": false}, "notes_on_the_results": {"notes": ["With 2% less and more volume (steps of 0.02 in ln V), and the shape and atoms relaxed, in the same magnetic order, the pressure changes by +0.97 and −0.92 GPa, which is a bulk modulus of 47.2 GPa. Each 1% of volume changes a by 0.24% and c by 0.52%.", "The integral of the spin density's size, which is 0.14 μB per atom, changes by −1.23% when squeezed and by +1.28% when stretched, so d ln m/d ln V is 0.63. The net moment changes by −0.016 and +0.017 μB per formula unit.", "The remaining notes are on the crystal's structure and ground state.", "Learned potentials relaxed some other structures of this formula and put them higher, and DFT didn't calculate them, so one may still be lower.", "The magnetic order is undecided, since the lowest states are too close to rank with confidence. DFT often gives a metal weak moments, outside its 4f shells, that the real one lacks, so this one's may not be real. In the real crystal, ordered 4f spins can induce such weak moments, and set their order."]}, "run_times": {"this_property": ["Our DFT code, r²SCAN relaxation in a fixed cell, 7 runs (32 atoms, 100 k-points, spin-polarised): from 98 s (1 step) to 5.7 min (2 steps) on 16 vCPUs (Intel Xeon), summing to 22 min."]}}